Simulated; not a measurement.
{"formula": "CaTiSb(PO4)3", "space_group": "R3c", "property": "band gap under pressure", "method": {"name": "r²SCAN, from cells of slightly less and more volume with the shape and atoms relaxed, at 0 K", "program": "dft", "known_error": "In our tests of r²SCAN on nine mostly stiff crystals without moments, the gap's dE/d ln V was on average 1.0 eV from the measured one and its dE/dP 7 meV per GPa, though a soft crystal's error per GPa can be many times that."}, "notes": ["The slopes leave out spin–orbit coupling, which can change them.", "The remaining notes are on the crystal's structure and ground state.", "The gap in r²SCAN is typically 20 to 30% too narrow, by our tests."], "caution": "Some of these results are doubtful; see the notes after them.", "structure": {"cell": {"a": 8.821, "c": 21.826}, "sites": [["Ca", "6a", 0, 0, -0.0014], ["Ti", "6a", 0, 0, 0.1494], ["Sb", "6a", 0, 0, 0.3569], ["P", "18b", 0.0365, 0.2895, 0.2563], ["O", "18b", 0.031, 0.1954, 0.195], ["O", "18b", 0.0609, 0.2578, 0.9407], ["O", "18b", 0.1046, 0.2114, 0.3052], ["O", "18b", 0.1811, 0.483, 0.2503]], "relaxed_in": "r²SCAN", "starting_structure": "a calculated one from the Alexandria database"}, "values": {"gap_slope_with_pressure_meV_per_GPa": 13.2, "gap_slope_with_log_volume_eV": -1.1, "least_direct_gap_slope_with_log_volume_eV": null, "hydrostatic_bulk_modulus_GPa": 83.9}, "ground_state": {"method": "r²SCAN", "program": "dft", "energy_above_hull_meV_per_atom": 65, "band_gap_eV": 2.58, "band_gap_with_spin_orbit_eV": 2.57, "magnetic_order": "none"}, "notes_on_the_results": {"notes": ["With 2% less and more volume (steps of 0.02 in ln V), and the shape and atoms relaxed, the pressure changes by +1.73 and −1.62 GPa, which is a bulk modulus of 83.9 GPa. Each 1% of volume changes a by 0.37% and c by 0.26%.", "The r²SCAN gap changes by +19 meV when squeezed and by −26 meV when stretched, so dE/d ln V is −1.10 eV and dE/dP is 13.2 meV per GPa.", "The least direct gap changes by +15 meV when squeezed and by −35 meV when stretched. Those make no single slope. The squeezed side alone gives a dE/d ln V of −0.77 eV and the stretched side −1.73, and neither counts as a result."]}, "run_times": {"this_property": ["r²SCAN relaxation in a fixed cell, 7 runs (36 atoms, 108 k-points): from 34 s (3 steps) to 87 s (7 steps) on 16 vCPUs, summing to 6.0 min.", "r²SCAN single point with band energies, 3 runs (36 atoms, 3×3×3 k-mesh): from 14 s (bands at 24 k-points) to 30 s (bands at 25 k-points) on 16 vCPUs, summing to 59 s.", "Together these used 1.9 vCPU-hours."]}}